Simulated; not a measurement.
{"formula": "Cs2NaCo(CN)6", "space_group": "P2_1/c", "property": "phonon spectrum", "method": {"name": "harmonic phonons by finite displacements in r²SCAN", "program": "The DFT code for the forces and phonopy 4.13 for the interpolation, with our own scripts for the force constants and sums", "known_error": "In our tests of r²SCAN on insulators without moments, the highest optical frequency at Γ, without any longitudinal shift, was typically 1.3% from the measured one (91 crystals) and the entropy at 298 K 1.2% (62), with nine in ten within about 6 and 4%, but one soft polar mode was 30% too low."}, "notes": ["The force constants are from frozen waves at 8 distinct wavevectors, on a superlattice that is at least 14 Å across.", "The LO–TO splitting is from Born charges and ε∞ found by perturbation theory with r²SCAN.", "The sums over the modes are given whether or not the crystal survives to each temperature, and leave out anharmonicity and thermal expansion.", "An instability between the calculated wavevectors could be missed, as could a weak one to a uniform strain.", "The Debye temperature is that of a Debye spectrum with the same mean frequency, and can lie far from the usual one, which rests on the sound waves.", "The dispersion's lines are in the reciprocal axes of the conventional cell, and run from Γ up to the wave that doubles the primitive cell. A point with * is interpolated, which is least sure for the lowest branches, and can make a real mode imaginary. At ζ = 0 the longitudinal modes have their shift for that direction. Only the lowest and the highest modes are listed, and … stands for the rest.", "Wavevectors q are in the reciprocal axes of the conventional cell.", "The remaining notes are on the crystal's structure and ground state.", "The gap in r²SCAN is typically 20 to 30% too narrow, by our tests.", "r²SCAN puts the magnetic metals Cr, Fe and Co too low in energy beside many of their compounds, so this crystal's energy above the hull may be too high."], "values": {"has_imaginary_modes": false, "highest_frequency_cm-1": 2216, "optical_frequencies_at_gamma_cm-1": [33, 35, 37, 42, 42, 43, 46, 49, 54, 56, 58, 61, 62, 62, 66, 66, 68, 81, 99, 110, 110, 110, 115, 116, 117, 120, 127, 134, 135, 135, 143, 153, 156, 158, 159, 160, 161, 167, 170, 193, 194, 198, 198, 207, 221, 346, 347, 347, 348, 350, 352, 428, 428, 430, 431, 434, 435, 436, 436, 437, 438, 440, 442, 465, 465, 466, 466, 468, 468, 508, 508, 510, 510, 511, 512, 586, 586, 588, 588, 588, 590, 2178, 2179, 2179, 2179, 2182, 2184, 2189, 2190, 2191, 2195, 2215, 2216], "frequencies_at_zone_boundary_cm-1": {"q = (0, 0, 1/2)": [22, 22, 24, 24, 39, 39, 42, 42, 45, 45, 49, 49, 60, 60, 63, 63, 64, 64, 80, 80, 87, 87, 109, 109, 116, 116, 116, 116, 124, 124, 140, 140, 149, 149, 154, 154, 156, 156, 162, 162, 166, 166, 194, 194, 197, 197, 214, 214, 347, 347, 348, 348, 351, 351, 428, 428, 431, 431, 435, 435, 437, 437, 438, 438, 442, 442, 465, 465, 466, 466, 468, 468, 508, 508, 510, 510, 512, 512, 586, 586, 588, 588, 590, 590, 2179, 2179, 2179, 2179, 2185, 2185, 2190, 2190, 2193, 2193, 2216, 2216], "q = (1/2, 1/2, 1/2)": [26, 26, 30, 30, 37, 37, 40, 40, 44, 44, 45, 45, 63, 63, 68, 68, 73, 73, 81, 81, 99, 99, 106, 106, 113, 113, 115, 115, 123, 123, 126, 126, 139, 139, 144, 144, 148, 148, 158, 158, 171, 171, 198, 198, 207, 207, 213, 213, 347, 347, 349, 349, 351, 351, 428, 428, 429, 429, 435, 435, 436, 436, 439, 439, 441, 441, 465, 465, 466, 466, 468, 468, 508, 508, 510, 510, 512, 512, 587, 587, 588, 588, 589, 589, 2179, 2179, 2181, 2181, 2182, 2182, 2190, 2190, 2193, 2193, 2216, 2216], "q = (1/2, 0, 0)": [28, 31, 33, 36, 36, 39, 40, 40, 42, 44, 46, 49, 64, 66, 74, 79, 80, 84, 84, 89, 91, 93, 100, 101, 103, 103, 118, 123, 127, 127, 133, 139, 143, 145, 147, 152, 156, 159, 160, 162, 175, 176, 185, 185, 193, 194, 211, 214, 348, 348, 348, 349, 350, 351, 431, 431, 432, 432, 434, 435, 436, 437, 437, 438, 441, 442, 464, 465, 466, 466, 467, 469, 508, 508, 510, 510, 511, 512, 586, 586, 588, 588, 589, 589, 2178, 2178, 2179, 2180, 2184, 2184, 2190, 2190, 2192, 2192, 2216, 2216], "q = (0, 1/2, 0)": [30, 30, 35, 35, 36, 36, 39, 39, 44, 44, 47, 47, 62, 62, 75, 75, 78, 78, 81, 81, 89, 89, 97, 97, 109, 109, 127, 127, 132, 132, 136, 136, 138, 138, 146, 146, 155, 155, 158, 158, 168, 168, 188, 188, 204, 204, 213, 213, 348, 348, 348, 348, 351, 351, 431, 431, 432, 432, 434, 434, 435, 435, 439, 439, 441, 441, 465, 465, 466, 466, 468, 468, 508, 508, 510, 510, 512, 512, 586, 586, 588, 588, 589, 589, 2178, 2178, 2181, 2181, 2182, 2182, 2190, 2190, 2192, 2192, 2216, 2216], "q = (1/2, 1/2, 0)": [30, 30, 31, 31, 36, 36, 37, 37, 44, 44, 47, 47, 71, 71, 72, 72, 79, 79, 80, 80, 86, 86, 104, 104, 118, 118, 120, 120, 123, 123, 130, 130, 142, 142, 146, 146, 154, 154, 158, 158, 162, 162, 199, 199, 204, 204, 207, 207, 348, 348, 349, 349, 351, 351, 428, 428, 430, 430, 436, 436, 437, 437, 438, 438, 440, 440, 465, 465, 466, 466, 468, 468, 508, 508, 510, 510, 512, 512, 587, 587, 588, 588, 589, 589, 2180, 2180, 2180, 2180, 2182, 2182, 2192, 2192, 2192, 2192, 2216, 2216], "q = (1/2, 0, 1/2)": [30, 30, 32, 32, 38, 38, 40, 40, 44, 44, 50, 50, 61, 61, 71, 71, 78, 78, 84, 84, 84, 84, 99, 99, 112, 112, 118, 118, 130, 130, 136, 136, 144, 144, 148, 148, 160, 160, 163, 163, 164, 164, 187, 187, 203, 203, 213, 213, 348, 348, 348, 348, 350, 350, 431, 431, 432, 432, 434, 434, 435, 435, 439, 439, 441, 441, 465, 465, 466, 466, 468, 468, 508, 508, 510, 510, 512, 512, 586, 586, 588, 588, 589, 589, 2178, 2178, 2181, 2181, 2182, 2182, 2190, 2190, 2193, 2193, 2216, 2216], "q = (0, 1/2, 1/2)": [31, 31, 34, 34, 35, 35, 40, 40, 46, 46, 48, 48, 72, 72, 74, 74, 79, 79, 87, 87, 89, 89, 98, 98, 105, 105, 124, 124, 128, 128, 139, 139, 141, 141, 149, 149, 153, 153, 157, 157, 177, 177, 185, 185, 193, 193, 215, 215, 347, 347, 348, 348, 351, 351, 431, 431, 432, 432, 434, 434, 437, 437, 438, 438, 442, 442, 465, 465, 466, 466, 468, 468, 508, 508, 510, 510, 512, 512, 586, 586, 588, 588, 589, 589, 2178, 2178, 2180, 2180, 2184, 2184, 2190, 2190, 2192, 2192, 2216, 2216]}, "dispersion_cm-1": {"(ζ, 0, 0)": {"ζ = 0": [0, 0, 0, 33, 35, 37, 42, 43, 44, 46, 49, 54, 56, 58, 61, 62, 66, "…", 2190, 2191, 2195, 2215, 2216], "ζ = 1/4*": [23, 26, 32, 33, 37, 37, 41, 41, 45, 46, 47, 50, 60, 63, 67, "…", 2190, 2192, 2194, 2215, 2216], "ζ = 1/2": [28, 31, 33, 36, 36, 39, 40, 40, 42, 44, 47, 49, 64, 66, 74, "…", 2191, 2192, 2193, 2216, 2216]}, "(0, ζ, 0)": {"ζ = 0": [0, 0, 0, 33, 35, 37, 42, 43, 44, 46, 49, 54, 56, 58, 61, 62, 62, "…", 2190, 2191, 2195, 2215, 2216], "ζ = 1/4*": [17, 21, 30, 34, 37, 37, 38, 43, 44, 45, 47, 49, 59, 62, 68, 68, "…", 2190, 2192, 2194, 2215, 2216], "ζ = 1/2": [30, 30, 35, 35, 37, 37, 39, 39, 44, 44, 47, 47, 62, 62, 75, 75, 78, 78, 81, 81, 89, 89, 97, 97, 109, 109, 127, 127, 132, 132, "…", 2181, 2181, 2182, 2182, 2190, 2190, 2193, 2193, 2216, 2216]}, "(0, 0, ζ)": {"ζ = 0": [0, 0, 0, 33, 35, 37, 42, 43, 43, 46, 49, 54, 58, 59, 61, 62, 65, "…", 2190, 2191, 2195, 2215, 2216], "ζ = 1/4*": [11, 13, 28, 30, 32, 37, 41, 43, 44, 46, 47, 53, 57, 60, 62, "…", 2190, 2192, 2194, 2215, 2216], "ζ = 1/2": [22, 22, 24, 24, 39, 39, 42, 42, 45, 45, 49, 49, 60, 60, 63, 63, 63, 63, 80, 80, 87, 87, 109, 109, 116, 116, 116, 116, 124, 124, "…", 2179, 2179, 2185, 2185, 2190, 2190, 2193, 2193, 2216, 2216]}}, "density_of_states": {"bin_width_cm-1": 200, "percent_of_modes": [47, 10, 31, 0, 0, 0, 0, 0, 0, 0, 10, 2]}, "mean_frequency_cm-1": 501, "mean_frequency_by_element_cm-1": {"Cs": 45, "Na": 183, "Co": 341, "C": 732, "N": 503}, "debye_temperature_of_the_mean_frequency_K": 962, "widest_gap_cm-1": 1588, "branch_groups": [{"branches": 42, "range_cm-1": [0, 177], "kinetic_energy_percent": {"N": 49, "Cs": 29, "C": 12}}, {"branches": 6, "range_cm-1": [185, 223], "kinetic_energy_percent": {"Na": 72, "N": 20}}, {"branches": 6, "range_cm-1": [346, 352], "kinetic_energy_percent": {"C": 74, "N": 26}}, {"branches": 12, "range_cm-1": [428, 444], "kinetic_energy_percent": {"C": 48, "N": 46}}, {"branches": 6, "range_cm-1": [464, 469], "kinetic_energy_percent": {"C": 87, "N": 13}}, {"branches": 6, "range_cm-1": [508, 512], "kinetic_energy_percent": {"C": 91}}, {"branches": 6, "range_cm-1": [586, 590], "kinetic_energy_percent": {"C": 50, "Co": 41}}, {"branches": 10, "range_cm-1": [2178, 2195], "kinetic_energy_percent": {"C": 56, "N": 44}}, {"branches": 2, "range_cm-1": [2215, 2216], "kinetic_energy_percent": {"C": 57, "N": 43}}], "zero_point_energy_meV_per_atom": 93.3, "vibrational_free_energy_meV_per_atom": {"50 K": 92, "100 K": 88, "200 K": 72, "298 K": 49, "600 K": -59, "1000 K": -252}, "vibrational_entropy_J_per_K_mol_atoms": {"50 K": 4.8, "100 K": 10.7, "200 K": 19.8, "298 K": 26.6, "600 K": 40.6, "1000 K": 51.9}, "isochoric_heat_capacity_J_per_K_mol_atoms": {"50 K": 6.4, "100 K": 10.6, "200 K": 15.8, "298 K": 18.4, "600 K": 21.3, "1000 K": 22.9}, "isochoric_specific_heat_at_298_K_J_per_g_K": 0.584, "mean_on_site_force_constant_N_per_m": {"Cs": 19, "Na": 49, "Co": 597, "C": 740, "N": 625}, "rms_displacement_along_one_axis_at_298_K_Å": {"Cs": 0.197, "Na": 0.142, "Co": 0.125, "C": 0.15, "N": 0.198}, "rms_displacement_along_one_axis_at_0_K_Å": {"Cs": 0.057, "Na": 0.068, "Co": 0.045, "C": 0.069, "N": 0.088}, "rms_displacement_by_axis_at_298_K_Å": {"Cs": {"a": 0.202, "b": 0.198, "c": 0.194}, "Na": {"a": 0.146, "b": 0.143, "c": 0.138}, "Co": {"a": 0.129, "b": 0.125, "c": 0.123}, "C": {"a": 0.153, "b": 0.15, "c": 0.149}, "N": {"a": 0.198, "b": 0.198, "c": 0.197}}}, "structure": {"cell": {"a": 7.474, "b": 7.702, "c": 13.078, "beta": 124.71}, "sites": [["Cs", "4e", 0.2366, 0.0492, 0.75], ["Na", "2a", 0, 0, 0], ["Co", "2d", 0.5, 0, 0.5], ["C", "4e", 0.2778, 0.1418, 0.479], ["C", "4e", 0.3338, 0.6976, 0.9757], ["C", "4e", 0.3737, 0.0084, 0.3288], ["N", "4e", 0.1388, 0.2295, 0.465], ["N", "4e", 0.2299, 0.6796, 0.4593], ["N", "4e", 0.2956, 0.0158, 0.2225]], "relaxed_in": "r²SCAN", "starting_structure": "a calculated one from the Materials Project"}, "ground_state": {"method": "r²SCAN", "program": "dft", "energy_above_hull_meV_per_atom": 27, "magnetic_order": "none"}, "notes_on_the_results": {"notes": ["The optical frequencies at Γ are without the shift of the longitudinal modes, which takes none above the highest.", "The zone's boundary is listed only where a wave doubles the cell. The softest mode there has 63% of its kinetic energy on Cs, 14% on N and 11% on C, and moves the atoms mostly along a. Cs moves furthest."]}, "run_times": {"this_property": ["r²SCAN single point, 227 runs: from 9 s (32 atoms, 32 k-points) to 69 s (64 atoms, 16 k-points) on 16 vCPUs, summing to 2.1 h.", "r²SCAN DFPT permittivity and Born charges with their ground state (32 atoms, 18 k-points, further k-points of its own for the field's response): 30 s on 16 vCPUs (Intel Xeon).", "phonopy, phonon spectrum and thermal properties from given force constants (32 atoms): 10 s on 4 vCPUs (AMD EPYC).", "phonopy, phonon density of states from given force constants (32 atoms): 4 s on 4 vCPUs (AMD EPYC).", "phonopy, phonon dispersion from given force constants (32 atoms): 2 s on 4 vCPUs (AMD EPYC).", "Together these used 34 vCPU-hours."]}}